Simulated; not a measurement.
{"formula": "Y2Co2O7", "space_group": "R-3", "property": "effective masses", "method": {"name": "r²SCAN+U without spin–orbit coupling or phonons, as the bare bands' conductivity masses, averaged over each edge's carriers at 300 K", "program": "The DFT code and BoltzTraP2 26.3.1"}, "notes": ["A carrier's mass is the harmonic mean over directions.", "The distance to the next band is the least at one k-point, among the states within 0.1 eV of the edge.", "The masses are averaged over magnetic domains.", "A density-of-states mass is that of one band with both spins which would hold as many carriers.", "The moments are held in their order, which a real crystal may have lost at 300 K. Another order, even of nearly the same energy, can halve or double a heavy mass.", "These masses can depend strongly on the U, and with the same U two codes differed by a quarter in one of our tests. Real carriers in such a crystal may hop as small polarons, which are left out.", "Coordinates of k are in the reciprocal axes of the conventional cell.", "The remaining notes are on the crystal's structure and ground state.", "In our tests on oxides, the gap in r²SCAN with a U missed measured ones by 0.5 eV on average, and was about as often too wide as too narrow.", "r²SCAN+U can choose the wrong magnetic order, or give one to a crystal that really has none.", "With a U, an order of the d orbitals can distort a crystal far more than it really does."], "caution": "Some of these results are doubtful; see the notes after them.", "structure": {"cell": {"a": 6.96, "c": 16.989}, "sites": [["Y", "3a", 0, 0, 0], ["Y", "9d", 0.5, 0, 0.5], ["Co", "3b", 0, 0, 0.5], ["Co", "9e", 0.5, 0, 0], ["O", "6c", 0, 0, 0.1253], ["O", "18f", 0.0629, 0.5285, 0.359], ["O", "18f", 0.0632, 0.5331, 0.1092]], "relaxed_in": "r²SCAN+U (U = 2.3 eV on Co)", "starting_structure": "a calculated one from the Materials Project"}, "values": {"electron_mass_mₑ": 0.95, "electron_masses_by_direction_mₑ": {"in the ab plane": 1.1, "along c": 0.77}, "electron_density_of_states_mass_mₑ": 0.76, "effective_density_of_conduction_states_at_300_K_per_cm3": 1.7e+19, "conduction_bottom_at": "Γ", "distance_to_the_next_conduction_band_of_its_spin_eV": 0.17, "distance_to_the_conduction_bottom_of_the_other_spin_eV": 0.03, "hole_mass_mₑ": 4.4, "hole_masses_by_direction_mₑ": {"in the ab plane": 4.4, "along c": 4.3}, "hole_density_of_states_mass_mₑ": 4.7, "effective_density_of_valence_states_at_300_K_per_cm3": 2.6e+20, "valence_top_at": "zone-boundary point k = (0, 0.5, 1)", "distance_to_the_next_valence_band_of_its_spin_eV": 0.02, "distance_to_the_valence_top_of_the_other_spin_eV": 0.04}, "ground_state": {"method": "r²SCAN+U", "program": "dft", "energy_above_hull_meV_per_atom": 56, "magnetic_order": "ferrimagnetic"}, "notes_on_the_results": {"notes": ["HSE06 puts the valence top at Γ, so the holes' masses may differ from these.", "The gap of these bands, 0.98 eV, is well under HSE06's, 1.97, but HSE06 can overstate the gaps of such compounds, so either may be the nearer.", "The remaining notes are on the crystal's structure and ground state.", "The crystal's structure is within 0.1 Å of space group Fd-3m.", "The crystal's relaxation began in space group Fd-3m with 22 atoms in the primitive cell, and didn't keep that symmetry.", "Its opposed Co moments are equal, as in an antiferromagnet, and it counts as ferrimagnetic only because no symmetry relates their sites."], "on_the_method": {"known_error": "We have no test on magnets or on bands as narrow as its holes', whose masses depend strongly on the functional and the U, and whose real carriers often hop as small polarons."}}, "run_times": {"this_property": ["r²SCAN+U single point with band energies, 5 runs (22 atoms, 180 k-points, spin-polarised): from 46 s (bands at 112 k-points) to 2.2 min (bands at 320 k-points) on 16 vCPUs, summing to 6.2 min.", "BoltzTraP2, band interpolation and Boltzmann transport (22 atoms, 16 bands, 645 irreducible k-points): 11 s on 4 vCPUs (Intel Xeon).", "Together these used 99 vCPU-minutes."]}}